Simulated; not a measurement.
{"series": "Guests making the same hops into vacancies of amorphous Ti₄₂C₁₇N₄₁, in which only the guest changes", "guest": "Be", "host": "amorphous Ti₄₂C₁₇N₄₁", "what": "One Be atom on a site of Ti, hopping into a vacancy of that site's element beside it. A real glass needn't diffuse by vacancies, which can close up, above all when it's warm.", "method": "Plane-wave PAW DFT in our DFT code, in neutral cells at the host's own lattice, with a Gaussian smearing of 0.1 eV and no vibrational terms. r²SCAN relaxed the atoms to about 0.025 eV/Å, and ran climbing-image elastic bands to 0.06, at the one k-point (¼, ¼, ¼) and without the program's default test that a top has only one unstable direction. Its energies are single points with a search for lower electronic states, on a shifted 2×2×2 mesh, with a smooth cutoff centred on 510 eV, and are extrapolated to no smearing. PBEsol and RPBE have the same structures, scaled to the host's volume in that functional, with no relaxation or search of their own, so a very low barrier can come out negative. They start from r²SCAN's state, or for a foreign guest from V to Ni afresh, with a moment on it.", "search": "The learned potential PET-MAD-S 1.6 tried 24 random vacancies, each with up to three of its nearest like atoms. 22 stayed open at both ends of a hop with a barrier, and each took its easiest such hop. r²SCAN ran 12 of them for the host's own atom, and these are among those that it confirmed. So they aren't a fair sample of all its sites, and probably favour that atom over a guest. A guest starts from that atom's band. The potential also relaxed three bowed paths for it, and r²SCAN ran the lowest that went another way, if that was about as low. Other neighbours' hops, and the vacancy's way back round the guest, weren't tried.", "definitions": "The substitution energy is that of exchanging a host atom for the guest, with both elements as reservoirs. It and the binding count from any lower state to which the host relaxed once its atom was put back (host_settled_by_eV). A vacancy's formation energy is against its own element too. The binding is positive where the guest makes the vacancy cheaper to form. The barrier is the path's top over its start. The activation over the host's own atom is the guest's barrier, less that atom's on the same hop and less the binding. An element's reference is its crystal, relaxed in each functional: hexagonal close-packed Be; hexagonal close-packed Ti. A rate is (kT/h) exp(−barrier/kT), with that prefactor assumed, for a guest that is already at the start. It ignores the hop back, and so is no rate of diffusion. Neighbours lie within 0.45 Å of the sum of the two covalent radii. Charges and volumes are Bader's, and are null where the program warned of unstable basins at or beside the guest, and for Be, whose charges proved erratic. Moments are Hirshfeld's, and in a host that is otherwise no magnet a small one on the cell alone may be an artefact. atoms_near lists those within 3.6 Å of the guest, by their x, y and z from it in Å. band is at the one k-point, and gives each image's distance of the guest from its start in Å, and its energy in eV. Of the other bands, an unfinished one was usually stopped as too high, so its top is no saddle, and one to no well ends under 0.05 eV below its top. band's_warnings are the program's own codes. estimated_change_at_a_relaxed_volume_eV comes from the pressures and the bulk modulus, and isn't included in any value.", "lab_check": "This sort of host hasn't been checked. In metallic glasses, changes between guests in the main method's mean activation over the host's own atom missed those in measured activation energies of diffusion by 105% of their size.", "known_errors": "Sites differ, and one guest's barriers in one host scatter by a median 60% of their mean. A missed path leaves a barrier too high. Twice as many bowed paths from another seed moved 48 barriers by a mean of 0.000 eV (0.0% of their mean size). Going from the one k-point to the mesh moved 1309 barriers of voids and vacancies by a mean of 0.05 eV (5% of their mean size), and a 3×3×3 mesh then moved 16 voids' barriers by a mean of 0.02 eV (1% of their mean size). VASP's r²SCAN, on the same structures, differed from 23 barriers by a mean of 0.005 eV (0.5% of their mean size). The test of a top's order left 13 voids' barriers unchanged, 12 of them in metallic glasses. Three more, in trial cells of nitrides, gave no comparison, as the repeat found a lower start. No larger cell was tried.", "the_host": {"cells": "3 periodic cells with no surface, chosen from four or five for a low energy and no strong Bragg peak, though so small a cell can be partly ordered or demixed. Learned potentials quenched them from the melt (NEP89, under 1 GPa, at about 100 K/ps; PET-MAD-S 1.6 at about 800 K/ps), with springs to keep hot anions from pairing. The learned PET-MAD-S 1.6 annealed each briefly and kept whichever of 380 or more local disturbances, swaps of unlike atoms among them, lowered it, and r²SCAN relaxed it to about zero stress. Such a glass can still settle further, and a deposited film can be more porous, less pure or crystalline.", "atoms_in_a_cell": {"C": 20, "N": 50, "Ti": 50}, "in_r²SCAN_without_spin": {"density_g_cm3": 4.28, "one_cell's_rough_bulk_modulus_GPa": 150, "states_at_the_Fermi_level_per_eV_and_atom": 0.25, "mean_Bader_charges_e": {"C": -0.75, "N": -1.59, "Ti": 1.89}}}, "over_the_hops": {"on_Ti_sites": {"substitution_energy_eV": {"count": 4, "mean": {"r²SCAN": 2.07, "PBEsol": 2.26, "RPBE": 1.8}, "r²SCAN's_range": [1.72, 2.6], "r²SCAN's_standard_error": 0.21, "methods'_agreement_beyond_0.05_eV": {"on_each_member's_sign": {"agree": 4, "disagree": 0}, "on_each_pair's_order": {"agree": 5, "disagree": 0, "too_close_to_tell": 1}}}, "binding_to_the_vacancy_eV": {"count": 3, "mean": {"r²SCAN": 0.06, "PBEsol": 0.04, "RPBE": 0.19}, "r²SCAN's_range": [-0.21, 0.5], "r²SCAN's_standard_error": 0.22, "methods'_agreement_beyond_0.05_eV": {"on_each_member's_sign": {"agree": 1, "disagree": 0, "too_close_to_tell": 2}, "on_each_pair's_order": {"agree": 2, "disagree": 0, "too_close_to_tell": 1}}}, "barrier_eV": {"count": 3, "mean": {"r²SCAN": 0.8, "PBEsol": 0.78, "RPBE": 0.81}, "r²SCAN's_range": [0.52, 1.03], "r²SCAN's_standard_error": 0.15, "methods'_agreement_beyond_0.05_eV": {"on_each_member's_sign": {"agree": 3, "disagree": 0}, "on_each_pair's_order": {"agree": 3, "disagree": 0}}}, "activation_over_the_host's_own_atom_eV": {"count": 3, "mean": {"PBEsol": -0.55, "RPBE": -0.63}, "r²SCAN's_range": [-0.94, -0.18], "r²SCAN's_standard_error": 0.22, "methods'_agreement_beyond_0.05_eV": {"on_each_member's_sign": {"agree": 3, "disagree": 0}, "on_each_pair's_order": {"agree": 3, "disagree": 0}}}}}, "hops": [{"hop": 1, "cell": 1, "between_sites_of": "Ti", "no_barrier": "From both sites the guest relaxed to within 1 Å of one place, so it makes no hop between them.", "no_binding": "The guest's places with and without the vacancy are 1.3 Å apart, so the difference between two sites might count as binding.", "doubts": ["At the start, the guest lies over 1 Å from its place in the hop of the host's own atom."], "substitution_energy_eV": {"r²SCAN": 2.6, "PBEsol": 2.89, "RPBE": 2.27}, "barrier_of_the_host's_own_atom_eV": {"r²SCAN": 1.7, "PBEsol": 1.65, "RPBE": 1.57}, "vacancy's_formation_energy_with_no_guest_eV": {"r²SCAN": 4.59, "PBEsol": 5.22, "RPBE": 3.99}, "in_r²SCAN": {"with_no_vacancy": {"distance_from_the_site_Å": 0.8, "neighbours": {"N": {"count": 3, "shortest_Å": 1.7, "mean_Å": 1.72}, "Ti": {"count": 3, "shortest_Å": 2.53, "mean_Å": 2.59}}, "charge_e": null, "moment_μB": 0.0}, "at_the_start": {"neighbours": {"C": {"count": 1, "shortest_Å": 1.75, "mean_Å": 1.75}, "N": {"count": 2, "shortest_Å": 1.59, "mean_Å": 1.62}, "Ti": {"count": 3, "shortest_Å": 2.44, "mean_Å": 2.8}}, "charge_e": null, "moment_μB": 0.0, "cell's_moment_μB": 0.0}}}, {"hop": 2, "cell": 2, "between_sites_of": "Ti", "doubts": ["Some of these results are doubtful; see the notes after them."], "barrier_eV": {"r²SCAN": 1.03, "PBEsol": 1.13, "RPBE": 1.02}, "substitution_energy_eV": {"r²SCAN": 1.72, "PBEsol": 1.84, "RPBE": 1.44}, "binding_to_the_vacancy_eV": {"r²SCAN": -0.21, "PBEsol": -0.14, "RPBE": 0.02}, "activation_over_the_host's_own_atom_eV": {"PBEsol": -0.56, "RPBE": -0.68}, "barrier_of_the_host's_own_atom_eV": {"PBEsol": 1.84, "RPBE": 1.67}, "vacancy's_formation_energy_with_no_guest_eV": {"r²SCAN": 3.32, "PBEsol": 3.8, "RPBE": 2.87}, "log10_of_the_hop's_rate_per_s": {"100 °C": {"r²SCAN": -1.1, "PBEsol": -2.4, "RPBE": -0.8, "spread": 1.6}, "400 °C": {"r²SCAN": 5.4, "PBEsol": 4.7, "RPBE": 5.5, "spread": 0.8}}, "in_r²SCAN": {"with_no_vacancy": {"distance_from_the_site_Å": 0.3, "neighbours": {"C": {"count": 1}, "N": {"count": 3, "shortest_Å": 1.74, "mean_Å": 1.75}, "Ti": {"count": 3, "shortest_Å": 2.44, "mean_Å": 2.7}}, "charge_e": null, "moment_μB": 0.0}, "at_the_start": {"neighbours": {"C": {"count": 1, "shortest_Å": 1.78, "mean_Å": 1.78}, "N": {"count": 3, "shortest_Å": 1.74, "mean_Å": 1.77}, "Ti": {"count": 5, "shortest_Å": 2.55, "mean_Å": 2.71}}, "charge_e": null, "moment_μB": 0.0}, "at_the_top": {"neighbours": {"N": {"count": 3, "shortest_Å": 1.63, "mean_Å": 1.79}, "Ti": {"count": 2, "shortest_Å": 2.45, "mean_Å": 2.52}}, "charge_e": null, "moment_μB": 0.0, "atoms_near": "N -0.45 -0.67 1.42; N 1.28 -0.91 -0.78; N -1.68 -0.84 -0.60; N 1.37 1.43 0.95; Ti 0.24 -2.41 0.32; Ti 2.59 0.15 0.11; C -1.04 -0.21 2.53; N -2.29 1.98 -0.13; N 0.60 2.19 -2.06; Ti -2.59 -1.42 1.23; Ti -3.11 0.37 -0.95; C -1.02 1.13 2.99; Ti 1.75 2.85 -0.51; Ti -1.00 2.98 -1.46; Ti 0.59 2.88 1.99"}, "moving_most_across_the_top": "the guest", "jump_Å": 2.68, "neighbours_left_behind": 7, "other_atoms_that_moved_over_1_Å": ["N 1.6", "N 1.5", "C 1.1"], "band": [[0.0, 0.0], [0.1, 0.18], [0.8, 0.51], [1.6, 0.78], [1.8, 0.76], [1.7, 0.96], [1.7, 0.98], [2.1, 1.08], [2.7, 0.72], [2.7, 1.01], [2.7, 1.0]], "band's_warnings": ["neb_end_point"], "other_bands'_tops_eV": ["1.50 (unfinished)"], "moved_with_spin": false, "rise_in_the_cell's_pressure_from_start_to_top_GPa": 0.74, "estimated_change_at_a_relaxed_volume_eV": {"barrier": -0.02}}, "notes_on_the_results": {"doubts": ["At the start, a host atom lies over 1 Å from its place in the hop of the host's own atom."]}}, {"hop": 3, "cell": 2, "between_sites_of": "Ti", "barrier_eV": {"r²SCAN": 0.52, "PBEsol": 0.37, "RPBE": 0.54}, "end_over_start_eV": {"r²SCAN": -0.09, "PBEsol": -0.14, "RPBE": 0.09}, "substitution_energy_eV": {"r²SCAN": 1.76, "PBEsol": 2.08, "RPBE": 1.57}, "binding_to_the_vacancy_eV": {"r²SCAN": -0.12, "PBEsol": -0.09, "RPBE": 0.03}, "activation_over_the_host's_own_atom_eV": {"r²SCAN": -0.18, "PBEsol": -0.41, "RPBE": -0.32}, "barrier_of_the_host's_own_atom_eV": {"r²SCAN": 0.81, "PBEsol": 0.87, "RPBE": 0.83}, "vacancy's_formation_energy_with_no_guest_eV": {"r²SCAN": 4.2, "PBEsol": 4.57, "RPBE": 3.5}, "log10_of_the_hop's_rate_per_s": {"100 °C": {"r²SCAN": 5.9, "PBEsol": 7.9, "RPBE": 5.7, "spread": 2.2}, "400 °C": {"r²SCAN": 9.3, "PBEsol": 10.4, "RPBE": 9.1, "spread": 1.3}}, "in_r²SCAN": {"with_no_vacancy": {"distance_from_the_site_Å": 0.6, "neighbours": {"N": {"count": 3, "shortest_Å": 1.69, "mean_Å": 1.71}, "Ti": {"count": 5, "shortest_Å": 2.52, "mean_Å": 2.63}}, "charge_e": null, "moment_μB": 0.0}, "at_the_start": {"neighbours": {"N": {"count": 3, "shortest_Å": 1.62, "mean_Å": 1.65}, "Ti": {"count": 5, "shortest_Å": 2.48, "mean_Å": 2.66}}, "charge_e": null, "moment_μB": 0.0, "atoms_near": "N -0.73 -0.53 -1.35; N -0.28 1.60 0.11; N -0.17 -1.25 1.13; C -0.62 -0.49 2.23; Ti -0.27 1.50 -1.95; Ti -1.03 -2.24 -0.36; Ti -1.68 1.25 1.47; Ti 1.76 -2.08 0.63; C 2.79 -0.33 -0.80; Ti 0.69 -1.39 -2.51; N 1.94 -0.76 2.20; N 0.65 -2.82 -0.97; N -3.07 -0.12 0.21; Ti 0.99 0.87 2.83; Ti -2.75 -0.22 -1.70; Ti 0.46 3.20 1.28; N 0.86 0.38 -3.36; N 1.98 2.28 1.80"}, "at_the_top": {"neighbours": {"C": {"count": 1, "shortest_Å": 1.94, "mean_Å": 1.94}, "N": {"count": 2, "shortest_Å": 1.68, "mean_Å": 1.78}, "Ti": {"count": 4, "shortest_Å": 2.44, "mean_Å": 2.69}}, "charge_e": null, "moment_μB": 0.0}, "moving_most_across_the_top": "the guest", "at_the_end": {"neighbours": {"C": {"count": 1, "shortest_Å": 1.78, "mean_Å": 1.78}, "N": {"count": 2, "shortest_Å": 1.6, "mean_Å": 1.64}, "Ti": {"count": 3, "shortest_Å": 2.6, "mean_Å": 2.7}}, "charge_e": null, "moment_μB": 0.0}, "jump_Å": 4.22, "neighbours_left_behind": 8, "other_atoms_that_moved_over_1_Å": [], "band": [[0.0, 0.0], [0.4, 0.06], [1.0, 0.54], [1.9, 0.13], [2.6, -0.03], [3.4, 0.17], [3.8, 0.2], [4.2, -0.05]], "moved_with_spin": false, "rise_in_the_cell's_pressure_from_start_to_top_GPa": -0.61, "estimated_change_at_a_relaxed_volume_eV": {"barrier": 0.03}}}, {"hop": 4, "cell": 3, "between_sites_of": "Ti", "doubts": ["Some of these results are doubtful; see the notes after them."], "barrier_eV": {"r²SCAN": 0.85, "PBEsol": 0.83, "RPBE": 0.87}, "end_over_start_eV": {"r²SCAN": 0.12, "PBEsol": -0.02, "RPBE": 0.25}, "substitution_energy_eV": {"r²SCAN": 2.2, "PBEsol": 2.25, "RPBE": 1.91}, "binding_to_the_vacancy_eV": {"r²SCAN": 0.5, "PBEsol": 0.34, "RPBE": 0.53}, "activation_over_the_host's_own_atom_eV": {"r²SCAN": -0.94, "PBEsol": -0.67, "RPBE": -0.9}, "barrier_of_the_host's_own_atom_eV": {"r²SCAN": 1.29, "PBEsol": 1.15, "RPBE": 1.25}, "vacancy's_formation_energy_with_no_guest_eV": {"r²SCAN": 3.02, "PBEsol": 3.43, "RPBE": 2.49}, "log10_of_the_hop's_rate_per_s": {"100 °C": {"r²SCAN": 1.5, "PBEsol": 1.7, "RPBE": 1.1, "spread": 0.6}, "400 °C": {"r²SCAN": 6.8, "PBEsol": 7.0, "RPBE": 6.6, "spread": 0.4}}, "in_r²SCAN": {"with_no_vacancy": {"distance_from_the_site_Å": 0.2, "neighbours": {"C": {"count": 2, "shortest_Å": 1.92, "mean_Å": 1.94}, "N": {"count": 2, "shortest_Å": 1.63, "mean_Å": 1.73}, "Ti": {"count": 4, "shortest_Å": 2.55, "mean_Å": 2.79}}, "charge_e": null, "moment_μB": 0.0}, "at_the_start": {"neighbours": {"C": {"count": 2, "shortest_Å": 1.85, "mean_Å": 1.89}, "N": {"count": 2, "shortest_Å": 1.62, "mean_Å": 1.63}, "Ti": {"count": 4, "shortest_Å": 2.48, "mean_Å": 2.72}}, "charge_e": null, "moment_μB": 0.0, "atoms_near": "N -1.34 0.70 0.59; N 1.05 1.20 -0.36; C -0.32 -1.56 -0.95; C -0.40 -1.82 0.45; Ti -0.54 2.42 0.11; Ti -2.34 -0.96 0.13; N 2.34 -0.77 1.36; Ti 2.20 1.37 1.31; C 1.63 -0.37 2.41; Ti -0.85 -0.78 -2.74; Ti 1.45 -2.60 0.50; C -2.04 1.25 -2.14; N 0.75 2.26 2.31; N -1.90 2.39 -1.37; C -2.97 0.20 -1.76; N 2.63 -1.90 -1.21; Ti 2.10 2.47 -1.29; Ti -2.94 1.47 1.33"}, "at_the_top": {"neighbours": {"C": {"count": 2, "shortest_Å": 1.75, "mean_Å": 1.77}, "N": {"count": 1, "shortest_Å": 1.56, "mean_Å": 1.56}, "Ti": {"count": 4, "shortest_Å": 2.72, "mean_Å": 2.87}}, "charge_e": null, "moment_μB": 0.0}, "moving_most_across_the_top": "the guest", "at_the_end": {"neighbours": {"N": {"count": 3, "shortest_Å": 1.63, "mean_Å": 1.67}, "Ti": {"count": 4, "shortest_Å": 2.54, "mean_Å": 2.68}}, "charge_e": null, "moment_μB": 0.0}, "jump_Å": 2.52, "neighbours_left_behind": 7, "other_atoms_that_moved_over_1_Å": ["N 1.2"], "band": [[0.0, 0.0], [0.1, 0.07], [0.2, 0.09], [0.1, 0.51], [0.7, 0.86], [1.2, 0.61], [1.4, 0.45], [1.6, 0.44], [1.8, 0.26], [2.3, 0.3], [2.5, 0.12]], "other_bands'_tops_eV": ["0.86"], "moved_with_spin": false, "rise_in_the_cell's_pressure_from_start_to_top_GPa": -0.47, "estimated_change_at_a_relaxed_volume_eV": {"barrier": 0.0}}, "notes_on_the_results": {"doubts": ["At the start, a host atom lies over 1 Å from its place in the hop of the host's own atom.", "At the end, a host atom lies over 1 Å from its place in the hop of the host's own atom."]}}], "run_times": ["r²SCAN relaxations and elastic bands in our DFT code, for a hop into a vacancy, 4 runs (119 atoms): 29 to 48 s each on one H200.", "searches for lower electronic states, and single points in r²SCAN, PBEsol and RPBE, in our DFT code, 7 runs (119 to 120 atoms): 31 to 98 s each on one H200.", "a search for paths on the learned potential PET-MAD-S 1.6, 4 runs (119 atoms): 63 to 833 s each on 4 vCPUs (AMD EPYC).", "r²SCAN relaxations and elastic bands in our DFT code, for a hop into a vacancy, 4 runs (119 atoms): 23 to 159 s each on one H100.", "searches for lower electronic states, and single points in r²SCAN, PBEsol and RPBE, in our DFT code, 8 runs (119 to 120 atoms): 34 to 83 s each on one H100.", "r²SCAN relaxations in our DFT code, of a guest on the host's site, 4 runs (120 atoms): 131 to 347 s each on 8 vCPUs (AMD EPYC, Intel Xeon).", "r²SCAN relaxation of an element's crystal in our DFT code, 2 runs (2 atoms): 7 to 12 s each on 8 vCPUs (AMD EPYC).", "PBEsol relaxation of an element's crystal in our DFT code, 2 runs (2 atoms): 6 to 8 s each on 8 vCPUs (AMD EPYC).", "RPBE relaxation of an element's crystal in our DFT code, 2 runs (2 atoms): 6 to 8 s each on 8 vCPUs (AMD EPYC)."]}